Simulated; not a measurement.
{"formula": "CuInGeSe4", "space_group": "I-4", "property": "self-trapping of a carrier as a small polaron", "of": {"carrier": "hole"}, "method": {"name": "r²SCAN+rVV10 supercell at one k-point, searched from several distortions in PBEsol, with the carrier's self-interaction avoided by taking its energy from an orbital of the distorted, neutral cell and its forces from a run with a twentieth of it", "program": "VASP 6.6.1, with our DFT code for the permittivities", "known_error": "In 34 cases in oxides and halides, of which only three were free holes, it agreed with measurement on whether a carrier traps itself."}, "notes": ["A starting distortion around a single atom was calculated for Se and Cu, and for no other element.", "The remaining notes are on the crystal's structure and ground state.", "r²SCAN+rVV10 puts Cu's and Ag's filled d levels too high, so such a compound's gap is typically 0.6 to 1.1 eV too narrow, and can close."], "caution": "Some of these results are doubtful; see the notes after them.", "structure": {"cell": {"a": 5.744, "c": 10.655}, "sites": [["Cu", "2a", 0, 0, 0], ["In", "2b", 0, 0, 0.5], ["Ge", "2c", 0, 0.5, 0.25], ["Se", "8g", 0.2372, 0.232, 0.137]], "relaxed_in": "r²SCAN+rVV10", "starting_structure": "a calculated one from the Materials Project"}, "values": {"trapping_energy_eV": 0.0}, "ground_state": {"method": "r²SCAN+rVV10", "program": "our DFT code", "energy_above_hull_meV_per_atom": 0, "magnetic_order": "none"}, "notes_on_the_results": {"notes": ["The supercell has 56 atoms, and its images lie 11.5 Å apart. In that cell, at one mean-value k-point, away from Γ, VASP relaxed five starting distortions with PBEsol, in which none bound the hole, and then the likeliest of them with r²SCAN+rVV10. In r²SCAN+rVV10, at that k-point, the undistorted cell's highest filled orbital is 51% on Cu and 44% on Se, counting only what lies within spheres about the atoms.", "No self-trapped hole was found. From the likeliest starting structure it spread too far to count as localised in both functionals, even when the forces that it exerts on the atoms were artificially increased. So the trapping energy is given as 0. A large polaron, wider than the cell, isn't ruled out.", "Another form of this crystal is 2 meV per atom lower, so this one may be unstable to a distortion that this supercell can't hold."]}, "run_times": {"this_property": ["Our DFT code, r²SCAN single point, 2 runs (7 atoms): 8 s (4×4×4 k-mesh) and 12 s (245 k-points) on 4 vCPUs (AMD EPYC).", "Our DFT code, r²SCAN single point with band energies, 2 runs (7 atoms, 4×4×4 k-mesh): 7 s (bands at 3 k-points) and 14 s (bands at 62 k-points) on 4 vCPUs (AMD EPYC).", "Our DFT code, r²SCAN DFPT Γ-point phonons, permittivity and Born charges with their ground state (7 atoms, 128 k-points, 9×9×9 k-mesh for the density and further k-points of its own for the field's response): 6.8 min on 4 vCPUs (Intel Xeon 6975P-C)."]}}